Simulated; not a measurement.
{"formula": "ZnIrF6", "space_group": "P-31c", "property": "band gap and magnetic moments under pressure", "method": {"name": "r²SCAN, from cells of slightly less and more volume with the shape and atoms relaxed, at 0 K", "program": "The DFT code (and the DFT code for the ground state's spin–orbit coupling)", "known_error": "In our tests of r²SCAN on nine mostly stiff crystals without moments, the gap's dE/d ln V was on average 1.0 eV from the measured one and its dE/dP 7 meV per GPa, though a soft crystal's error per GPa can be many times that, and those tests say nothing of a magnet's slopes."}, "notes": ["The slopes leave out spin–orbit coupling, which can change them.", "The remaining notes are on the crystal's structure and ground state.", "The magnetic orders were compared without spin–orbit coupling, which is strong on Ir, and can change which is lowest.", "r²SCAN can choose the wrong magnetic order, or give one to a crystal that really has none."], "caution": "Some of these results are doubtful; see the notes after them.", "structure": {"cell": {"a": 4.929, "c": 9.323}, "sites": [["Zn", "2c", "1/3", "2/3", 0.25], ["Ir", "2b", 0, 0, 0], ["F", "12i", 0.011, 0.3246, 0.1228]], "relaxed_in": "r²SCAN", "starting_structure": "a calculated one from the Alexandria database"}, "values": {"gap_slope_with_pressure_meV_per_GPa": -10.1, "gap_slope_with_log_volume_eV": 0.47, "least_direct_gap_slope_with_log_volume_eV": 0.47, "log_moment_slope_with_log_volume": 0.05, "hydrostatic_bulk_modulus_GPa": 47.0}, "ground_state": {"method": "r²SCAN", "program": "The DFT code, and the DFT code for spin–orbit coupling, in r²SCAN's locally collinear form", "energy_above_hull_meV_per_atom": 6, "band_gap_eV": 0.52, "band_gap_with_spin_orbit_eV": 0.7, "magnetic_order": "antiferromagnetic"}, "notes_on_the_results": {"notes": ["With 2% less and more volume (steps of 0.02 in ln V), and the shape and atoms relaxed, in the same magnetic order, the pressure changes by +1.01 and −0.87 GPa, which is a bulk modulus of 47.0 GPa. Each 1% of volume changes a by 0.45% and c by 0.11%.", "The r²SCAN gap changes by −10 meV when squeezed and by +9 meV when stretched, so dE/d ln V is 0.47 eV and dE/dP is −10.1 meV per GPa.", "The gap stays direct, so the least direct gap has nearly the same slope.", "The integral of the spin density's size, which is 0.13 μB per atom, changes by −0.11% when squeezed and by +0.10% when stretched, so d ln m/d ln V is 0.05.", "A slope of under 1 eV in the volume is within the method's error, so even its sign is unsure.", "The remaining notes are on the crystal's structure and ground state.", "The crystal lies 6 meV per atom above another structure of this formula, one built by analogy with a form of ZnRhF₆, in space group R-3.", "Without a U, the gap in r²SCAN of a compound with moments on an open d shell can be several times too narrow.", "Spin–orbit coupling takes the ground state's largest spin moment from 0.52 to 0.06 μB.", "The two runs' gaps are 0.73 eV with the coupling and 0.55 eV without it, and the gap that is given adds that change to the ground state's own.", "With spin–orbit coupling, Ir's spin density can point many ways within each atom, and r²SCAN has no unique form for that. The run with it takes the locally collinear form, which follows the spin's direction at each point. The gap and Ir's spin can depend strongly on that choice, and on the code. The projected form, which is the DFT code's default and takes only the spin along one axis, tends to give narrower gaps, and the multicollinear form wider ones. None is known to be the most accurate."]}, "run_times": {"this_property": ["r²SCAN relaxation in a fixed cell, 5 runs (16 atoms, 256 k-points, spin-polarised): from 14 s (2 steps) to 23 s (4 steps) on 16 vCPUs (AMD EPYC), summing to 96 s.", "r²SCAN single point with band energies, 3 runs (16 atoms, 256 k-points, spin-polarised): from 11 s (bands at 30 k-points) to 15 s (bands at 38 k-points) on 16 vCPUs (AMD EPYC), summing to 38 s.", "Together these used 36 vCPU-minutes."]}}